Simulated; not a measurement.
{"film": "amorphous InGaZnO₄ of low density (4.75 g/cm³)", "defect": "an added O₂ molecule", "series": "O₂ molecules in amorphous InGaZnO₄ of low density (4.75 g/cm³), from site to site", "method": "Plane-wave PAW DFT in our DFT code, at the one k-point (¼, ¼, ¼) and at the film's own fixed lattice. r²SCAN found the structures, with the middle of a smooth cutoff at 330 eV in the searches and then at 540 eV. HSE06, DD-PBE0 and HISS are single points at those structures, at 510 eV. DD-PBE0 has 1/ε∞ = 0.337 of exact exchange, by the film's calculated ε∞, and HISS is a double range-separated hybrid. An even number of electrons was relaxed without spin, and then tested for a lower magnetic state in r²SCAN, but not in the hybrids. \"HSE06, relaxed\" is no single point, but has each structure converged again in HSE06. At each charge DFT relaxed starting structures about the site. Where a first round of those gave a form of the wanted sort, with an even number of electrons, a learned potential proposed more. The lowest form of that sort was taken, which needn't be the lowest in the cell. Where hops were searched, it then settled, step by step, into any lower minimum that it reaches with its charge kept, either over less than 0.2 eV or, if that minimum is no hop away, by a way no higher than its lowest hop. The film wasn't annealed about it. The two added O stay bonded: as a molecule at 0, a superoxide at −1 and a peroxide at −2. Unlike other even forms, the molecule was relaxed with spin, as a triplet, and has to keep at least 1.4 of its spin of 2 on its own atoms. Two separate added O may lie lower, and so may the charge −4, as two oxide ions. The first starts lay within about 3.5 Å of the chosen O, and were followed wherever they relaxed to. No dispersion correction was added, which would lower a molecule's energy in the film. Its turning and rattling are treated as harmonic vibrations, which is crude in a wide void. A formation energy has the Fermi level at the same method's conduction edge, counts O from ½O₂ at rest, and has Kumagai and Oba's correction for a charge's images. A level (q/q′) is the Fermi level at which those charges' lowest forms tie. Unless they say otherwise, levels are counted from the same method's conduction edge in the perfect cell, with its atoms at rest, so a positive one is in the band. The valence edge is that cell's highest filled level, and a level under it means that the holes would rather be in the band. Two charges' forms may lie at different places, and what is calculated from both then includes the energy of that move. The edges are from a 2×2×2 mesh through Γ. Electrons that spread over more than a quarter of the atoms are the band's, and give no value. Atoms' charges and spins, lengths and harmonic wavenumbers are r²SCAN's, the last with all but the defect's own atoms held. A free energy adds the ideal gases, those atoms' modes and an O₂'s spin states, less the chosen O's three modes for each O of the film that those atoms include or replace, and no other change in the film's vibrations or edges. To see whether the glass itself had relaxed, each of r²SCAN's forms was undone and relaxed, which can miss a gain. A form one hop away wasn't, and may include one. It's the end of a hop that was recorded, and others may end lower. In, Ga and Zn count as bonded to O, F or N within 2.65, 2.35 and 2.5 Å, and to Cl within 0.35 more. Two anions are bonded within 2.1 Å, or 2.3 with Cl. A metal's count of O leaves out an added O₂. Its bond to O is broken or made if it passes that length by 0.15 Å on both sides. Coordinates are in Å from the middle of the defect's anions, or from the O that has most of a lone hole, as are a form's distances to the chosen site and to other forms. The film's change leaves out any atom that is added or taken out, with its bonds.", "film's_making": "The film is modelled by 8 cubic, periodic and stoichiometric cells of 168 atoms, with no surface and no hydrogen of their own. A learned potential cooled each from a melt, at 10 K/ps from 1,900 to 700 K, in a swollen box that it then released, which left it less dense, with wider voids. r²SCAN relaxed the cells to zero pressure, though a cube keeps a shear stress of about 1 GPa, and aged them: it put a vacancy (neutral, and +2) or a proton at each O, or a hydride beside each metal atom, relaxed, undid that and relaxed again, and kept any form that was over 0.04 eV lower with no O–O or metal–metal bond. A wider search can still find lower ones. A sputtered or ALD film isn't made so, and its structure may differ.", "known_errors": "At 30 sites of ten such defects in three compositions, r²SCAN's search was repeated with up to twice the starts and other random shakes. Of their 55 forms, 51 kept their energy within 0.05 eV. The other four differed by 0.3 to 0.5 eV (20 to 35% of r²SCAN's mean gap), two each way, so a search can miss a lower form. In cells four times as large, relaxed again in r²SCAN at the lower cutoff and with no new search, 55 formation energies moved by 0.13 eV, and 39 levels by 0.12 (root mean squares; both about 9% of that gap). Those of charged added O, of two holes and of two trapped electrons moved by up to 0.5. At the same structures, 16 r²SCAN levels differed in VASP by 0.04 eV, and 47 formation energies by 0.08 (root mean squares; 3 and 6% of that gap). From each method's conduction edge, 27 two-electron levels of added O, and of N, F or Cl in an O's place, lay on average 0.60 eV higher in r²SCAN than in the RPA with G₀W₀'s edge, and 0.42 higher in HSE06 (20 and 14% of G₀W₀'s gap). DD-PBE0's and HISS's differed from the RPA's by 2 and 4% of it (root mean squares).", "lab_check": "No energy or level of this defect in an amorphous film was compared with a measurement, so those and their trends with composition are unchecked. We found no sound measured energy of a peroxide of In, Ga or Zn. In crystals, the enthalpies of making Li₂O₂, SrO₂ and BaO₂ from their metals' oxides and O₂ were compared with measured ones, at 298 K and with r²SCAN's harmonic modes. HSE06's were too high by 0.29 eV for each added O (a root mean square; 49% of their size), which misses our bar of 0.2 eV, DD-PBE0's by 49%, HISS's by 41% and r²SCAN's by 27%. HSE06's changes between metals were off by 17% of the measured changes, within our bar of 50%. HSE06's gap of amorphous InGaZnO₄ is 21% under measured ones, and DD-PBE0's and HISS's are 8 to 9% over.", "cell": {"atoms": "In24 Ga24 Zn24 O96", "side_Å": 13.92, "film's_density_g/cm³": 4.75}, "site": "cell 1, site 89, an O that was chosen beside its cell's widest void", "cell's_gap_eV": {"r²SCAN": 1.61, "HSE06": 2.76, "DD-PBE0": 4.31, "HISS": 3.64, "HSE06, relaxed": 2.82}, "calculated_static_permittivity_in_the_correction": 8.0, "charges": [{"charge": "0", "starting_structures": "28, of which 1 shared their charge with a band, or had another spin on the molecule", "it_is": "a triplet O₂ molecule", "bonds": ["O–O at 1.205 Å"], "its_anions": [{"atom": "O", "its_metals_(and_how_many_O_each_has)": "none", "Bader_charge_e": 0.0, "spin": 0.99}, {"atom": "O", "its_metals_(and_how_many_O_each_has)": "none", "Bader_charge_e": -0.03, "spin": 0.96}], "from_the_chosen_site_Å": 4.8, "film's_change": {"furthest_move": "In by 0.03 Å"}, "atoms_within_3.5_Å_xyz": "O 0.55 -0.12 -0.22; O -0.55 0.12 0.22; In -2.84 0.81 -1.53; O -1.93 -0.79 -2.61; O -1.47 2.60 -1.69", "its_own_atoms'_wavenumbers_cm⁻¹": [1611, 115, 62, 52, 40, 33], "formation_energy_eV": {"r²SCAN": -0.17, "HSE06": -0.01, "DD-PBE0": -0.01, "HISS": -0.02}, "to_add_for_a_free_energy_eV": {"against": "0.2 bar of O₂", "100 °C": 0.47, "250 °C": 0.64}}, {"charge": "−1", "starting_structures": "14", "it_is": "a superoxide ion", "bonds": ["O–O at 1.324 Å"], "its_anions": [{"atom": "O", "its_metals_(and_how_many_O_each_has)": "Zn at 2.00 Å (3 O)", "Bader_charge_e": -0.38, "spin": 0.47}, {"atom": "O", "its_metals_(and_how_many_O_each_has)": "Zn at 2.05 Å (4 O)", "Bader_charge_e": -0.36, "spin": 0.5}], "from_the_chosen_site_Å": 5.43, "film's_change": {"furthest_move": "Zn by 0.50 Å"}, "atoms_within_3.5_Å_xyz": "O 0.32 -0.35 -0.46; O -0.32 0.35 0.46; Zn 1.04 -2.07 0.27; Zn -0.21 -0.24 2.42; O 1.05 -1.73 2.17; O -0.30 -3.46 0.00", "its_own_atoms'_wavenumbers_cm⁻¹": [1202, 425, 318, 191, 145, 71], "highest_filled_Kohn–Sham_level,_where_it's_over_the_valence_edge_and_lies_at_the_defect,_from_the_conduction_edge_eV": {"r²SCAN": -0.23, "HSE06": -1.48, "DD-PBE0": -3.08, "HISS": -2.5, "HSE06, relaxed": -1.45}, "formation_energy_eV": {"r²SCAN": -0.58, "HSE06": -0.65, "DD-PBE0": -1.27, "HISS": -1.07, "HSE06, relaxed": -0.7}, "of_which_the_images'_correction_in_r²SCAN_eV": 0.17, "to_add_for_a_free_energy_eV": {"against": "0.2 bar of O₂", "100 °C": 0.67}}, {"charge": "−2", "starting_structures": "49, of which 8 shared their charge with a band, or had no bond to hold it", "it_is": "a peroxide ion", "bonds": ["O–O at 1.479 Å"], "its_anions": [{"atom": "O", "its_metals_(and_how_many_O_each_has)": "In at 2.11 Å (4 O)", "Bader_charge_e": -0.63}, {"atom": "O", "its_metals_(and_how_many_O_each_has)": "Zn at 1.89 Å (3 O), Ga at 2.09 Å (4 O)", "Bader_charge_e": -0.69}], "from_the_chosen_site_Å": 3.78, "film's_change": {"furthest_move": "Zn by 1.09 Å", "move_over_0.5_Å": "2 Zn, 1 Ga, 2 In and 3 O", "bonds_broken": "2 In–O, 1 Ga–O and 1 Zn–O", "bonds_made": "1 In–O, 2 Ga–O and 1 Zn–O"}, "atoms_within_3.5_Å_xyz": "O -0.71 0.08 -0.19; O 0.71 -0.08 0.19; Zn 0.81 -0.38 2.05; Ga 1.20 -2.12 0.20; In -1.45 -1.39 -1.50; O 0.57 -2.15 -1.56; O 0.18 -2.22 1.77; O 2.82 -1.36 0.97", "its_own_atoms'_wavenumbers_cm⁻¹": [875, 504, 442, 344, 235, 123], "highest_filled_Kohn–Sham_level,_where_it's_over_the_valence_edge_and_lies_at_the_defect,_from_the_conduction_edge_eV": {"r²SCAN": -0.03, "HSE06": -1.17, "DD-PBE0": -2.75, "HISS": -2.13, "HSE06, relaxed": -1.11}, "formation_energy_eV": {"r²SCAN": -0.25, "HSE06": -0.39, "DD-PBE0": -1.65, "HISS": -1.23, "HSE06, relaxed": -0.47}, "of_which_the_images'_correction_in_r²SCAN_eV": 0.56, "to_add_for_a_free_energy_eV": {"against": "0.2 bar of O₂"}}], "between_the_charges'_forms_in_r²SCAN_Å": {"0 and −1": 6.0, "0 and −2": 5.1, "−1 and −2": 2.2}, "levels_from_the_conduction_edge_eV": {"(0/−2)": {"r²SCAN": -0.04, "HSE06": -0.19, "DD-PBE0": -0.82, "HISS": -0.61}, "(0/−1)": {"r²SCAN": -0.41, "HSE06": -0.63, "DD-PBE0": -1.26, "HISS": -1.05}, "(−1/−2)": {"r²SCAN": 0.33, "HSE06": 0.26, "DD-PBE0": -0.38, "HISS": -0.17, "HSE06, relaxed": 0.22}}, "correlation_energy_U,_the_second_electron's_level_less_the_first's_eV": {"r²SCAN": 0.75, "HSE06": 0.89, "DD-PBE0": 0.88, "HISS": 0.88}, "stablest_of_these_charges_at_the_conduction_edge,_before_any_hop": {"r²SCAN": "−1", "HSE06": "−1", "DD-PBE0": "−2", "HISS": "−2"}, "those_methods_agree_on_it": false, "notes": ["At charge 0, relaxing in HSE06 led to another structure, with a move of 0.5 Å, so that has no value.", "At charge −1, in r²SCAN, the highest filled level lies over the conduction edge or within 0.3 eV of it, so in a larger cell the band may take its electrons.", "At charge −2, in r²SCAN, the highest filled level lies over the conduction edge or within 0.3 eV of it, so in a larger cell the band may take its electrons.", "At charge −2, the film doesn't go back once the defect is undone, but in r²SCAN stays 0.18 eV over where it began."], "note_on_the_runs": "A run of rough relaxations has up to four, with the time of all and the steps of the longest.", "run_times": ["rough r²SCAN relaxations of a search, in our DFT code, 7 runs (170 atoms): 1,242 to 2,240 s each on 8 vCPUs (AMD EPYC, Intel Xeon).", "rough r²SCAN relaxations of a search, in our DFT code, 31 runs (168 to 170 atoms): 82 to 5,051 s each on 4 vCPUs (AMD EPYC, Intel Xeon).", "relaxations with a learned potential, and not DFT, 2 runs (170 atoms): 6 s each on one shared H100.", "r²SCAN relaxation and single point, in our DFT code (170 atoms): 735 s on 16 vCPUs (Intel Xeon).", "single points in HSE06, DD-PBE0, HISS, with the search for lower states, in our DFT code, 3 runs (170 atoms): 51 to 189 s each on one H100.", "HSE06 relaxation and single point, in our DFT code, 3 runs (170 atoms): 29 to 75 s each on one H100.", "r²SCAN force constants by finite differences, in our DFT code, 4 runs (168 to 170 atoms): 433 to 3,771 s each on 8 vCPUs (Intel Xeon).", "r²SCAN relaxation and single point, in our DFT code, 3 runs (168 to 170 atoms): 228 to 555 s each on 8 vCPUs (AMD EPYC, Intel Xeon).", "the molecule O₂ in each method, in our DFT code (2 atoms): 75 s on one H200.", "rough r²SCAN relaxations of a search, in our DFT code (168 atoms): 8 s on one H200.", "r²SCAN relaxation and single point, in our DFT code (168 atoms): 14 s on one H200.", "single points in HSE06, DD-PBE0, HISS, with the search for lower states, in our DFT code (168 atoms): 44 s on one H200.", "HSE06 relaxation and single point, in our DFT code (168 atoms): 23 s on one H200.", "single points in r²SCAN, HSE06, DD-PBE0, HISS, with the search for lower states, in our DFT code (168 atoms): 162 s on one H200.", "single points in HSE06, with the search for lower states, in our DFT code (168 atoms): 43 s on one H200."]}